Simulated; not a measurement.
{"formula": "Cs2Ac2ZrSe6", "space_group": "C2/m", "property": "point defect", "of": {"defect": "Mg on Ac's site"}, "method": {"name": "HSE06 supercell at one k-point, with the atoms held where r²SCAN+rVV10 left them after a search in PBEsol, and corrected for its size", "program": "VASP 6.6.1, with our DFT code for the band gap and the permittivities, and pydefect 0.10.1 for the correction", "known_error": "Only two deep acceptors' levels were checked, which were 0.06 and 0.13 eV deeper than measured; it binds localised holes less deeply than our study in r²SCAN, by up to 2 eV in the widest gaps."}, "notes": ["Charges from +3 to −1 were calculated, in a supercell of 55 atoms whose images lie 12.9 Å apart. There, at one mean-value k-point, away from Γ, VASP relaxed 15 defect structures with PBEsol, and then, with r²SCAN+rVV10, the best at each charge that the defect held. A relaxation stops, often at its first step in the second functional, once it is predicted to gain under 4 meV more in the first or 8 meV in the second, and that gain is counted. One that runs out of steps may have up to 50 meV left. The size correction (after Kumagai and Oba) uses a static permittivity of 6.8 to 16.9 by axis.", "This Mg has no valence electron left to give once the defect's charge is −1, so at +1 and +3 the further holes are on the host's atoms. Only the nearest neighbours are listed, so longer bonds may be left out.", "The remaining notes are on the crystal's structure and ground state.", "The gap in r²SCAN+rVV10 is typically 20 to 30% too narrow, by our tests.", "With spin–orbit coupling a gap in r²SCAN+rVV10 is usually too narrow, so it needn't be nearer the real one than the gap without."], "caution": "Some of these results are doubtful; see the notes after them.", "values": {"host_band_gap_eV": 2.68, "stable_charges": [3, 1, -1], "transition_levels": [{"charges": "+3/+1", "above_valence_band_eV": 0.44, "below_conduction_band_eV": 2.24}, {"charges": "+1/-1", "above_valence_band_eV": 0.98, "below_conduction_band_eV": 1.7}]}, "structure": {"cell": {"a": 7.598, "b": 12.943, "c": 8.81, "beta": 107.26}, "sites": [["Cs", "4g", 0, 0.174, 0], ["Ac", "4h", 0, 0.334, 0.5], ["Zr", "2c", 0, 0, 0.5], ["Se", "4i", 0.2288, 0, 0.3124], ["Se", "8j", 0.2149, 0.149, 0.6884]], "relaxed_in": "r²SCAN+rVV10", "starting_structure": "a calculated one from the Alexandria database"}, "ground_state": {"method": "r²SCAN+rVV10", "program": "our DFT code", "energy_above_hull_meV_per_atom": 68, "magnetic_order": "none"}, "notes_on_the_results": {"notes": ["VASP then ran HSE06 on six of the defect's structures and on the perfect cell, with the atoms held. Those are the states that were stable in r²SCAN or might become so, and the hybrid hasn't tested any other charge. The valence-band top is the perfect cell's highest level, moved by r²SCAN's step from its k-point to the true top, and the gap of 2.7 eV is HSE06's by our DFT code. These values leave out spin–orbit coupling, which narrows the ground state's gap by 0.14 eV.", "As the Fermi level rises through the gap, the defect's charge goes from +3 to +1, then −1. (+3/+1) lies 0.44 eV above the valence-band top and 2.24 eV below the conduction-band bottom. It takes more than one electron at once (negative U), and there the charge +2 lies 0.18 eV higher. (+1/−1) lies 0.98 eV above the valence-band top and 1.70 eV below the conduction-band bottom. It takes more than one electron at once (negative U), and there the charge 0 lies 0.14 eV higher.", "Counting from the valence-band top, the study from r²SCAN+rVV10's energies, in the same gap, has (+3/+1) at 0.30 eV; (+1/0) unsettled at 0.58 eV; (0/−1) at 1.06 eV. That study's energy at a charge of 0 isn't plain r²SCAN's, whose self-interaction tends to spread a carrier. The trapped hole's energy is taken from its orbital, as calculated in the same structure without that carrier.", "At a charge of −1, it has 6 Se at 2.83 to 3.02 Å, where Ac had 6 Se at 3.10 Å. At a charge of +1, it has 6 Se at 2.65 to 2.96 Å, where Ac had 6 Se at 3.10 Å, and lies 0.5 Å off the site, and 2 Se atoms have moved 0.8 Å towards the defect's site, and two Se have formed a bond of 2.41 Å. At a charge of +3, it has 6 Se at 2.53 to 3.23 Å, where Ac had 6 Se at 3.10 Å, and lies 0.8 Å off the site, and 4 Se atoms have moved 0.7 to 0.9 Å towards the defect's site, and two Se have formed a bond of 2.41 Å.", "With self-interaction taken out, the study in r²SCAN traps a hole 1.06 eV from the valence-band top, at a charge of 0. Methods can differ by half an eV or more on such a carrier, even on one structure.", "In the study in r²SCAN, the last hole at a charge of +3 is bound hardly more deeply, if at all, than one that traps itself in the perfect crystal, which gains 0.20 eV with its self-interaction avoided. So it may belong or pass to the host, and that charge may not be stable. HSE06 often makes so wide a gap too narrow, by a few tenths of an eV or, in the widest, by over 2 eV, so levels may lie further from one edge or both than is given, and one just inside the true gap may be missed."]}, "run_times": {"this_property": ["Our DFT code, r²SCAN single point, 2 runs (11 atoms): 26 s (3×3×3 k-mesh) and 26 s (100 k-points) on 4 vCPUs.", "Our DFT code, r²SCAN single point with band energies (11 atoms, 3×3×3 k-mesh, bands at 77 k-points): 9 s on 16 vCPUs (AMD EPYC).", "Our DFT code, r²SCAN single point with band energies, 2 runs (11 atoms): 16 s (3×3×3 k-mesh, bands at 10 k-points) and 47 s (48 k-points, bands at 4 k-points) on 4 vCPUs.", "Our DFT code, HSE06 single point with band energies (11 atoms, 3×3×3 k-mesh, bands at 3 k-points): 99 s on 32 vCPUs (AMD EPYC).", "Our DFT code, r²SCAN DFPT Γ-point phonons, permittivity and Born charges with their ground state (11 atoms, 45 k-points, 144-point k-mesh for the field's response in a reduced basis): 19 min on 16 vCPUs (Intel Xeon).", "pydefect, finite-size charge corrections, 28 runs: 2 to 3 s each on 4 vCPUs, summing to 62 s.", "Its runs, timed or not, include those on the perfect crystal, and the semilocal search for the defect's structures."]}}